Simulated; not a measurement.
{"material": "HfO2 with Mg on 6.25% of the cation sites and compensating vacancies on 3.12% of the O sites, stress-free", "wanted": "its permittivity, stiffness and piezoelectric constants", "series": ["Fluorite oxides with 2 Mg on cation sites and 2 anion vacancies, in a cell of 32 formula units, stress-free: the host changes", "HfO2 with 2 X on cation sites and 2 anion vacancies, in a cell of 32 formula units, stress-free: the element X changes", "HfO2 with n Mg on cation sites and n anion vacancies, in a cell of 32 formula units, stress-free: the number n changes"], "method": "Plane-wave PAW DFT in our DFT code, at 0 K, in a neutral periodic cell of 32 formula units, Hf30Mg2O62, with a smooth cutoff centred at 570 eV (510 in HSE06). Structures were searched with the learned potential PET-MAD, and relaxed on the forces of r²SCAN+rVV10. The cations are in one fixed quasi-random arrangement. Vacancies and guest anions are on the lowest sites that a search of each stress-free phase found. The search for the tetragonal phase leans against forms in which Hf and Zr lose their eighth bond, so such a form can lie lower. The cell's edges are relaxed and its angles held, but for the monoclinic one. Values in r²SCAN, PBEsol, LDA and HSE06 are each relaxed again in that functional, on its own lattice. Gaps are between the last filled and the first empty level on four k-points that include Γ, after a search for lower electronic states. Optical permittivities and Born charges are by perturbation theory, on k-points that our DFT code refines. The ions' harmonic response, the stiffness and the Berry phases are by finite differences on the k-point (¼, ¼, ¼), and in HSE06 on those four points.", "definitions": "Permittivities are relative and at fixed strain, stiffnesses are at fixed field, and piezoelectric constants are the proper ones. All are those of one domain, with no part from moving walls, hopping defects or a change of phase. Axes 1, 2 and 3 are x, y and z, which lie along or near each cell's a, b and c. In the polar phase a is the long axis, and c points along the polarisation as counted from the fluorite structure. The tetragonal phase has a cell like the fluorite's, and its fourfold axis is that of its largest shift, which is usually a. d33f is along c, with the plane across it clamped. A mean is a third of the trace. The effective polar frequency is that at which one vibration with all the Born charges' strength would give the ions' part of the permittivity. The shifts are means along axis 3, for a field or a strain along it, and linearity is tested only there. Coordinations are Hoppe's effective ones.", "known_errors": ["Mean errors of r²SCAN+rVV10 against measurements at room temperature, with marks that were set beforehand: monoclinic and polar fluorites' static permittivity, 17% on 4 values (mark 25%); bulk yttria-stabilised zirconia's static permittivity, 21% on 4 values (mark 20%) and 44% on 1 change with doping, which misses; doped tetragonal and cubic films' static permittivity, 41% on 6 values (mark 25%), which misses; yttria-stabilised zirconia's optical permittivity, 9% on 1 value (mark 10%).", "For HfO2 and its alloys alone, the sizes were off by these amounts: static permittivity −31 to +145% (8 values).", "For ZrO2 and its alloys alone, the sizes were off by these amounts: static permittivity −11 to +27% (6 values); optical permittivity +9% (1 value).", "Laboratories differ by up to about half on these permittivities. Stiffnesses, piezoelectric constants, strained films and uncompensated vacancies weren't checked against measurements.", "Against denser k-meshes, in one or two doped cells, the semilocal permittivities, stiffnesses and e33 moved by 0.2% at most, and the shears' e by under 2%, but the one k-point splits tetragonal HfO2's two equal principal values by up to 6%.", "In 16 polar cells VASP, along our DFT code's patterns of shifts, differed on average by 2.9% in the ions' part of ε33, 3.7% in e33 and 0.6% in C33.", "In 3 doped hafnias, the standard deviation between two or three quasi-random arrangements was 0 to 2% in the monoclinic phase's mean static permittivity, 1 to 5% in the polar one's, 18 to 39% in the tetragonal one's and 7 to 43% in e33.", "In 5 doped zirconias, the standard deviation between two or three quasi-random arrangements was 0 to 1% in the monoclinic phase's mean static permittivity, 1 to 10% in the polar one's, 2 to 7% in the tetragonal one's and 3 to 32% in e33."], "doubts": ["Some of these results are doubtful; see the notes after them."], "phases": {"polar orthorhombic (Pca2₁)": {"mean_static_permittivity": {"r²SCAN+rVV10": 20.6, "r²SCAN": 21.1, "PBEsol": 21.9, "LDA": 20.9, "HSE06": 20.4}, "static_permittivity_11_22_33": {"r²SCAN+rVV10": [18.2, 21.4, 22.1], "r²SCAN": [18.6, 22.1, 22.6], "PBEsol": [19.4, 23.1, 23.2], "LDA": [18.5, 22.1, 22.2], "HSE06": [18.0, 21.2, 22.0]}, "mean_optical_permittivity": {"r²SCAN+rVV10": 4.59, "r²SCAN": 4.57, "PBEsol": 4.98, "LDA": 5.0, "HSE06": 4.29}, "e33_C_per_m2": {"r²SCAN+rVV10": -0.85, "r²SCAN": -0.77, "PBEsol": -0.82, "LDA": -0.93, "HSE06": -0.78}, "e31_C_per_m2": {"r²SCAN+rVV10": -0.87, "r²SCAN": -1.12, "PBEsol": -0.87, "LDA": -0.57, "HSE06": -1.12}, "e32_C_per_m2": {"r²SCAN+rVV10": -1.08, "r²SCAN": -1.07, "PBEsol": -1.05, "LDA": -1.02, "HSE06": -1.03}, "e15_C_per_m2": {"r²SCAN+rVV10": -0.03, "r²SCAN": -0.09, "PBEsol": -0.03, "LDA": 0.05, "HSE06": -0.1}, "e24_C_per_m2": {"r²SCAN+rVV10": 0.63, "r²SCAN": 0.6, "PBEsol": 0.66, "LDA": 0.72, "HSE06": 0.53}, "d33_pm_per_V": {"r²SCAN+rVV10": -1.1, "r²SCAN": -0.8, "PBEsol": -1.1, "LDA": -1.6, "HSE06": -0.8}, "d31_pm_per_V": {"r²SCAN+rVV10": -1.2, "r²SCAN": -2.2, "PBEsol": -1.3, "LDA": -0.1, "HSE06": -2.3}, "d32_pm_per_V": {"r²SCAN+rVV10": -1.9, "r²SCAN": -1.7, "PBEsol": -1.9, "LDA": -2.0, "HSE06": -1.5}, "d15_pm_per_V": {"r²SCAN+rVV10": -0.3, "r²SCAN": -1.1, "PBEsol": -0.3, "LDA": 0.6, "HSE06": -1.2}, "d24_pm_per_V": {"r²SCAN+rVV10": 7.7, "r²SCAN": 7.4, "PBEsol": 8.6, "LDA": 9.1, "HSE06": 6.4}, "d33f_pm_per_V": {"r²SCAN+rVV10": -2.1, "r²SCAN": -1.9, "PBEsol": -2.13, "LDA": -2.29, "HSE06": -1.91}, "C11_C22_C33_GPa": {"r²SCAN+rVV10": [376, 393, 405], "r²SCAN": [361, 390, 403], "PBEsol": [357, 374, 385], "LDA": [386, 394, 402], "HSE06": [355, 395, 407]}, "C23_C13_C12_GPa": {"r²SCAN+rVV10": [133, 114, 147], "r²SCAN": [130, 107, 139], "PBEsol": [128, 112, 142], "LDA": [138, 126, 158], "HSE06": [129, 103, 135]}, "C44_C55_C66_GPa": {"r²SCAN+rVV10": [82, 84, 113], "r²SCAN": [81, 80, 109], "PBEsol": [76, 79, 106], "LDA": [79, 86, 113], "HSE06": [83, 79, 109]}, "Hill_bulk_and_shear_moduli_GPa": {"r²SCAN+rVV10": [218, 105], "r²SCAN": [211, 103], "PBEsol": [209, 99], "LDA": [225, 104], "HSE06": [210, 104]}, "gap_eV": {"r²SCAN+rVV10": 4.3, "r²SCAN": 4.37, "PBEsol": 3.84, "LDA": 3.82, "HSE06": 5.48}, "lattice_constants_A": {"r²SCAN+rVV10": [5.204, 5.024, 5.059], "r²SCAN": [5.22, 5.035, 5.074], "PBEsol": [5.203, 5.023, 5.058], "LDA": [5.156, 4.982, 5.014], "HSE06": [5.219, 5.039, 5.075]}, "what_explains_them_in_r²SCAN+rVV10": {"volume_per_cation_site_A3": 33.07, "density_g_per_cm3": 10.036, "by_element": {"Mg": {"coordination": 5.2, "bond_A": 2.077, "bader_charge_e": 1.77, "mean_born_charge_e": 2.26, "shift_against_O_pm_per_MV_per_cm": 0.77, "shift_against_O_pm_per_percent_of_strain": -1.03}, "Hf": {"coordination": 6.6, "bond_A": 2.125, "bader_charge_e": 2.72, "mean_born_charge_e": 5.13, "shift_against_O_pm_per_MV_per_cm": 0.73, "shift_against_O_pm_per_percent_of_strain": -0.7}, "O": {"coordination": 3.4, "bond_A": 2.122, "bader_charge_e": -1.38, "mean_born_charge_e": -2.56}}, "largest_shear_stress_that_the_held_shape_leaves_GPa": 1.3, "anions'_mean_polar_shift_A": 0.25, "vacancies'_and_guest_anions'_sites": [{"what": "anion vacancy", "bonded_sites": ["Hf", "Hf", "Mg"], "nearest_dopant_A": 2.2, "nearest_vacancy_A": 3.0}, {"what": "anion vacancy", "bonded_sites": ["Hf", "Hf", "Mg"], "nearest_dopant_A": 2.0, "nearest_vacancy_A": 3.0}], "effective_polar_frequency_per_cm": 306, "ions'_part_of_the_permittivity_33": {"linear": 17.6, "between fields of ±1 MV/cm": 17.6}, "with_the_ions_clamped": {"e33_C_per_m2": 0.53, "C33_GPa": 451}, "ions'_part_of_e33_C_per_m2": {"linear": -1.38, "between strains of ±0.5%": -1.38}}}, "tetragonal (P4₂/nmc)": {"mean_static_permittivity": {"r²SCAN+rVV10": 33.8, "r²SCAN": 40.0, "PBEsol": 38.9, "LDA": 30.0, "HSE06": 36.6}, "static_permittivity's_principal_values": {"r²SCAN+rVV10": [19.3, 30.8, 51.3], "r²SCAN": [19.3, 32.5, 68.2], "PBEsol": [20.4, 32.7, 63.7], "LDA": [20.4, 30.5, 39.0], "HSE06": [19.0, 30.1, 60.9]}, "mean_optical_permittivity": {"r²SCAN+rVV10": 4.61, "r²SCAN": 4.58, "PBEsol": 4.99, "LDA": 5.02, "HSE06": 4.31}, "Hill_bulk_and_shear_moduli_GPa": {"r²SCAN+rVV10": [187, 78]}, "gap_eV": {"r²SCAN+rVV10": 4.85, "r²SCAN": 4.86, "PBEsol": 4.29, "LDA": 4.27, "HSE06": 6.05}, "lattice_constants_A": {"r²SCAN+rVV10": [5.133, 5.061, 5.059], "r²SCAN": [5.154, 5.073, 5.073], "PBEsol": [5.131, 5.06, 5.06], "LDA": [5.076, 5.017, 5.015], "HSE06": [5.15, 5.074, 5.074]}, "share_of_Hf_and_Zr_with_eight_bonds_of_those_that_vacancies_allow": {"r²SCAN+rVV10": 0.53, "r²SCAN": 0.53, "PBEsol": 0.53, "LDA": 0.53, "HSE06": 0.53}, "what_explains_them_in_r²SCAN+rVV10": {"volume_per_cation_site_A3": 32.85, "density_g_per_cm3": 10.101, "by_element": {"Mg": {"coordination": 5.0, "bond_A": 2.049, "bader_charge_e": 1.77, "mean_born_charge_e": 2.25, "shift_against_O_pm_per_MV_per_cm": 1.48}, "Hf": {"coordination": 6.7, "bond_A": 2.132, "bader_charge_e": 2.73, "mean_born_charge_e": 5.16, "shift_against_O_pm_per_MV_per_cm": 1.32}, "O": {"coordination": 3.4, "bond_A": 2.129, "bader_charge_e": -1.38, "mean_born_charge_e": -2.57}}, "largest_shear_stress_that_the_held_shape_leaves_GPa": 0.7, "anions'_mean_tetragonal_shift_along_a_b_c_A": [0.25, 0.0, 0.04], "vacancies'_and_guest_anions'_sites": [{"what": "anion vacancy", "bonded_sites": ["Hf", "Hf", "Hf", "Mg"], "nearest_dopant_A": 2.1, "nearest_vacancy_A": 5.7}, {"what": "anion vacancy", "bonded_sites": ["Hf", "Hf", "Hf", "Mg"], "nearest_dopant_A": 2.1, "nearest_vacancy_A": 5.7}], "effective_polar_frequency_per_cm": 227, "ions'_part_of_the_permittivity_33": {"linear": 31.6, "between fields of ±1 MV/cm": 31.5}}}, "monoclinic (P2₁/c)": {"mean_static_permittivity": {"r²SCAN+rVV10": 16.5, "r²SCAN": 16.9, "PBEsol": 17.4, "LDA": 16.6, "HSE06": 16.3}, "static_permittivity's_principal_values": {"r²SCAN+rVV10": [14.3, 17.1, 18.1], "r²SCAN": [14.6, 17.5, 18.5], "PBEsol": [15.0, 18.1, 19.1], "LDA": [14.3, 17.3, 18.3], "HSE06": [14.3, 16.9, 17.8]}, "mean_optical_permittivity": {"r²SCAN+rVV10": 4.44, "r²SCAN": 4.42, "PBEsol": 4.8, "LDA": 4.83, "HSE06": 4.15}, "Hill_bulk_and_shear_moduli_GPa": {"r²SCAN+rVV10": [210, 99]}, "gap_eV": {"r²SCAN+rVV10": 4.19, "r²SCAN": 4.25, "PBEsol": 3.72, "LDA": 3.68, "HSE06": 5.35}, "lattice_constants_A": {"r²SCAN+rVV10": [5.274, 5.104, 5.144], "r²SCAN": [5.291, 5.12, 5.153], "PBEsol": [5.272, 5.105, 5.147], "LDA": [5.222, 5.059, 5.108], "HSE06": [5.292, 5.13, 5.15]}, "what_explains_them_in_r²SCAN+rVV10": {"angles_deg": [90.0, 90.0, 99.3], "volume_per_cation_site_A3": 34.16, "density_g_per_cm3": 9.714, "by_element": {"Mg": {"coordination": 5.7, "bond_A": 2.104, "bader_charge_e": 1.77, "mean_born_charge_e": 2.24, "shift_against_O_pm_per_MV_per_cm": 0.56}, "Hf": {"coordination": 6.6, "bond_A": 2.119, "bader_charge_e": 2.72, "mean_born_charge_e": 5.06, "shift_against_O_pm_per_MV_per_cm": 0.49}, "O": {"coordination": 3.4, "bond_A": 2.12, "bader_charge_e": -1.37, "mean_born_charge_e": -2.52}}, "largest_shear_stress_that_the_held_shape_leaves_GPa": 0.3, "vacancies'_and_guest_anions'_sites": [{"what": "anion vacancy", "bonded_sites": ["Hf", "Hf", "Mg"], "nearest_dopant_A": 2.0, "nearest_vacancy_A": 6.2}, {"what": "anion vacancy", "bonded_sites": ["Hf", "Hf", "Mg"], "nearest_dopant_A": 2.0, "nearest_vacancy_A": 6.2}], "effective_polar_frequency_per_cm": 346, "ions'_part_of_the_permittivity_33": {"linear": 12.6, "between fields of ±1 MV/cm": 12.6}}}}, "changes": {"from": "HfO2, stress-free", "the polar phase's mean static permittivity": {"r²SCAN+rVV10": -0.3, "r²SCAN": -0.5, "PBEsol": -0.4, "LDA": -0.2, "HSE06": -0.4, "methods_agree_on_the_sign": "too close to tell"}, "the polar phase's e33, in C/m²": {"r²SCAN+rVV10": 0.55, "r²SCAN": 0.5, "PBEsol": 0.52, "LDA": 0.54, "HSE06": 0.52, "methods_agree_on_the_sign": "yes"}, "the polar phase's d33 with its plane clamped, in pm/V": {"r²SCAN+rVV10": 1.32, "r²SCAN": 1.2, "PBEsol": 1.29, "LDA": 1.35, "HSE06": 1.2, "methods_agree_on_the_sign": "yes"}, "the tetragonal phase's mean static permittivity": {"r²SCAN+rVV10": -45.8, "r²SCAN": -82.1, "PBEsol": -46.5, "LDA": -26.2, "HSE06": -44.7, "methods_agree_on_the_sign": "yes"}, "the monoclinic phase's mean static permittivity": {"r²SCAN+rVV10": -0.8, "r²SCAN": -0.7, "PBEsol": -0.8, "LDA": -0.9, "HSE06": -0.7, "methods_agree_on_the_sign": "yes"}}, "r²SCAN+rVV10_structure_of_the_polar_phase": {"cell_A": [[10.408, 0.0, 0.0], [0.0, 10.047, 0.0], [0.0, 0.0, 10.119]], "fractional_positions": {"Mg": "0.9789 0.9582 0.0099; 0.7618 0.5075 0.7339", "Hf": "0.9831 0.9913 0.5054; 0.0110 0.7581 0.7544; 0.0155 0.7581 0.2514; 0.9797 0.4878 0.9947; 0.9804 0.4991 0.5013; 0.0247 0.2794 0.7411; 0.0080 0.2649 0.2652; 0.7493 0.9813 0.7449; 0.7707 0.9913 0.2447; 0.7334 0.7556 0.9952; 0.7317 0.7575 0.4954; 0.7659 0.4928 0.2508; 0.7425 0.2546 0.0029; 0.7357 0.2626 0.5100; 0.4805 0.9912 0.0031; 0.4803 0.9914 0.5003; 0.5152 0.7547 0.7493; 0.5161 0.7597 0.2495; 0.4936 0.4893 0.0005; 0.4852 0.4896 0.4999; 0.5244 0.2626 0.7525; 0.5211 0.2567 0.2526; 0.2595 0.9891 0.7575; 0.2621 0.9884 0.2539; 0.2303 0.7582 0.0013; 0.2324 0.7598 0.5033; 0.2715 0.4988 0.7487; 0.2670 0.4916 0.2444; 0.2512 0.2609 0.9871; 0.2373 0.2578 0.4970", "O": "0.8632 0.8767 0.8719; 0.8778 0.8543 0.6249; 0.8671 0.8597 0.3763; 0.8760 0.8382 0.1283; 0.9317 0.5881 0.8243; 0.8153 0.5928 0.5549; 0.9342 0.5883 0.3169; 0.8129 0.5833 0.0647; 0.8952 0.3179 0.8870; 0.8836 0.3634 0.6274; 0.8663 0.3561 0.3802; 0.8853 0.3586 0.1325; 0.8293 0.1000 0.5972; 0.9322 0.0932 0.3323; 0.8479 0.0965 0.0786; 0.6056 0.8981 0.8731; 0.6271 0.8927 0.6207; 0.6146 0.8967 0.3723; 0.6331 0.8963 0.1212; 0.6839 0.6713 0.8145; 0.5625 0.6619 0.5647; 0.6831 0.6627 0.3150; 0.5662 0.6617 0.0690; 0.6238 0.3874 0.8812; 0.6305 0.3950 0.6260; 0.6190 0.3940 0.3772; 0.6367 0.3913 0.1286; 0.6900 0.1522 0.8285; 0.5737 0.1526 0.5796; 0.6856 0.1574 0.3277; 0.5739 0.1531 0.0773; 0.3628 0.8567 0.8771; 0.3779 0.8581 0.6280; 0.3663 0.8538 0.3769; 0.3810 0.8556 0.1263; 0.4373 0.5884 0.8207; 0.3178 0.5908 0.5686; 0.4333 0.5867 0.3140; 0.3154 0.5835 0.0651; 0.3746 0.3592 0.8707; 0.3843 0.3530 0.6239; 0.3666 0.3555 0.3714; 0.3903 0.3529 0.1214; 0.4192 0.1027 0.8324; 0.3158 0.0922 0.5763; 0.4291 0.0922 0.3245; 0.3048 0.0904 0.0745; 0.1116 0.8895 0.8798; 0.1284 0.8984 0.6294; 0.1163 0.8938 0.3800; 0.1310 0.8912 0.1304; 0.1852 0.6644 0.8166; 0.0656 0.6641 0.5730; 0.1854 0.6581 0.3227; 0.0713 0.6467 0.0768; 0.1309 0.4040 0.8707; 0.1363 0.3997 0.6217; 0.1158 0.3976 0.3731; 0.1316 0.3538 0.1184; 0.1523 0.1489 0.8400; 0.0709 0.1622 0.5743; 0.1768 0.1576 0.3195"}}, "notes_on_the_results": {"doubts": ["In every method the tetragonal cell has distorted with the cell's own period, and only 53% of the Hf and Zr that could have eight bonds keep them. That can halve its permittivity."]}, "run_times": ["one phase's search with PET-MAD, and its r²SCAN+rVV10 relaxations in our DFT code, 3 runs (94 atoms): 1,302 to 2,047 s each on 4 vCPUs (AMD EPYC).", "one phase's search with PET-MAD, and its r²SCAN+rVV10 relaxations in our DFT code, 3 runs (94 atoms): 1,496 to 2,725 s each on 8 vCPUs (AMD EPYC).", "r²SCAN+rVV10 relaxations and responses to fields and strains, for 3 phases, in our DFT code (94 atoms): 5,770 s on 8 vCPUs (AMD EPYC).", "the phases relaxed again in r²SCAN, in our DFT code, with steps from PET-MAD (94 atoms): 194 s on 4 vCPUs (AMD EPYC).", "r²SCAN relaxations and responses to fields and strains, for 3 phases, in our DFT code (94 atoms): 2,607 s on 8 vCPUs (AMD EPYC).", "the phases relaxed again in PBEsol, in our DFT code, with steps from PET-MAD (94 atoms): 210 s on 4 vCPUs (AMD EPYC).", "PBEsol relaxations and responses to fields and strains, for 3 phases, in our DFT code (94 atoms): 2,524 s on 8 vCPUs (AMD EPYC).", "the phases relaxed again in LDA, in our DFT code, with steps from PET-MAD (94 atoms): 265 s on 4 vCPUs (AMD EPYC).", "LDA relaxations and responses to fields and strains, for 3 phases, in our DFT code (94 atoms): 1,760 s on 8 vCPUs (AMD EPYC).", "HSE06 relaxations and responses to fields and strains, for 3 phases, in our DFT code (94 atoms): 476 s on one H200."]}